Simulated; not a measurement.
{"formula": "PdN2O2", "space_group": "R-3m", "property": "band gap", "method": {"name": "HSE06, without phonons or spin–orbit coupling, but for the values that name the coupling", "program": "dft", "known_error": "We have no test on such crystals, and in our tests on nine compounds of Pd, Pt or Ir without moments, none an oxide, fluoride or chloride, HSE06 missed the measured gap by 0.3 eV on average, either way."}, "notes": ["If this gap lies between the filled and the empty d levels of Pd, excitations within that shell can absorb light far below it.", "HSE06's band edges were sought on its k-mesh, at points where the ground state's bands lie at or near their edges, and where its own levels pointed to a narrower gap. So a place that symmetry doesn't fix is usually taken from those bands, and is only rough.", "Coordinates of k are in the reciprocal axes of the conventional cell."], "structure": {"cell": {"a": 3.072, "c": 24.232}, "sites": [["Pd", "3a", 0, 0, 0], ["N", "6c", 0, 0, 0.4774], ["O", "6c", 0, 0, 0.2939]], "relaxed_in": "r²SCAN+rVV10", "starting_structure": "a calculated one from the Alexandria database"}, "values": {"band_gap_eV": 3.01, "gap_type": "indirect", "valence_top_at": "near k = (0.08, 0.08, 0)", "conduction_bottom_at": "near k = (0, 0.33, 0.51)", "least_direct_gap_eV": 3.5, "least_direct_gap_at": "near k = (0, 0.23, 0.44)", "band_gap_with_spin_orbit_eV": 3.01}, "ground_state": {"method": "r²SCAN+rVV10", "program": "dft", "energy_above_hull_meV_per_atom": 71, "band_gap_eV": 1.62, "magnetic_order": "none"}, "notes_on_the_results": {"notes": ["Spin–orbit coupling doesn't change the gap in r²SCAN on this structure, and so is taken not to change HSE06's."]}, "run_times": {"this_property": ["HSE06 single point with band energies, 2 runs (5 atoms, 169 k-points): 8 s (bands at 1 k-point) and 11 s (bands at 8 k-points) on 16 vCPUs (AMD EPYC).", "r²SCAN single point, 2 runs (5 atoms): 4 s (169 k-points) and 6 s (722 k-points) on 4 vCPUs (AMD EPYC).", "r²SCAN single point with band energies, 3 runs (5 atoms, 169 k-points): from 4 s (bands at 33 k-points) to 5 s (bands at 90 k-points) on 4 vCPUs (AMD EPYC), summing to 13 s.", "r²SCAN+SOC single point with band energies (5 atoms, 169 k-points, with a search for the band edges over many further k-points): 6 s on 16 vCPUs (AMD EPYC).", "Together these used 8.2 vCPU-minutes.", "Of these, the runs added for a study of the band edges with spin–orbit coupling (methods run: r²SCAN, r²SCAN+SOC) used 3.1 vCPU-minutes.", "A calculation may also rest on runs that weren't added for it."]}}